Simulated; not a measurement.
{"title": "Co-reactant's ligand exchange, on α-cristobalite SiO₂(101) with 4.9 single silanols per nm²: first SiI₄ binds at O–H and loses I as HI; and in this step H₂O replaces the grafted group's I with OH, releasing HI", "sort": "co-reactant's ligand exchange", "process": "Steps of this sort occur in a co-reactant's half-cycle of atomic layer deposition. These molecules and this surface are one of many combinations that were calculated for comparison, and need not be a working process.", "equation": "O–SiI₃* + H₂O → O–SiI₂(OH)* + HI", "notation": "A star marks what is bound to the surface. The atoms before a grafted atom count the surface's hydrogens that its ligands have taken, and it may be bonded to more.", "surface": "α-cristobalite SiO₂(101) with 4.9 single silanols per nm², carrying the product of O–H* + SiI₄ → O–SiI₃* + HI. Its Si atom is bonded to one O of the face's own", "molecules": ["SiI₄, silicon tetraiodide", "H₂O, water", "HI, hydrogen iodide"], "series": [{"series": "on several surfaces: first SiI₄ binds at X–H and loses I as HI; and in this step H₂O replaces the grafted group's I with OH, releasing HI", "what_changes": "the surface", "here": "α-cristobalite SiO₂(101) with 4.9 single silanols per nm²"}, {"series": "on α-cristobalite SiO₂(101) with 4.9 single silanols per nm²: first MI₄ binds at O–H and loses I as HI; and in this step H₂O replaces the grafted group's I with OH, releasing HI", "what_changes": "the central atom M", "here": "Si"}, {"series": "on α-cristobalite SiO₂(101) with 4.9 single silanols per nm²: first SiL₄ binds at O–H and loses L as HL; and in this step H₂O replaces the grafted group's L with OH, releasing HL", "what_changes": "the ligand L", "here": "I"}, {"series": "on α-cristobalite SiO₂(101) with 4.9 single silanols per nm²: first a precursor of Si binds at O–H and loses I as HI; and in this step H₂O replaces the grafted group's I with OH, releasing HI", "what_changes": "the rest of the precursor", "here": "SiI₄"}, {"series": "on α-cristobalite SiO₂(101) with 4.9 single silanols per nm²: first SiI₄ binds at O–H and loses I as HI; and in this step HY replaces the grafted group's I with Y, releasing HI", "what_changes": "the molecule HY", "here": "H₂O"}, {"series": "on α-cristobalite SiO₂(101) with 4.9 single silanols per nm²: first SiI₄ binds at O–H and loses I as HI; and in this step H₂O replaces the grafted group's I with OH, releasing HI, with or without a helper, whose own adsorption counts in energies from the gas", "what_changes": "the helping molecule", "here": "none"}], "method": {"slab": "The slab was cut from the bulk crystal, with two sheets of tetrahedra. Its lowest layers are held at the bulk's places, and their cut bonds are capped with H. Its top was annealed with the learned potential PET-MAD-S 1.6, and r²SCAN+rVV10 then chose among several forms. The cell has r²SCAN+rVV10's own lattice constants. For this record DFT relaxed all but the 40 held atoms of the slab's 115 (Si₃₃H₁₅O₆₄I₃), in a periodic cell of 12.86 by 12.86 Å at 99° (1.63 nm²) that is 22.5 Å high. Any DFT that went into making the slab beforehand, as for its lattice constants, was done in our DFT code, another plane-wave PAW code.", "dft": "Plane-wave PAW DFT in VASP 6.6.1, with a cutoff of 500 eV, the Γ point alone, Gaussian smearing of 0.01 eV and a dipole correction. Each gas is one molecule in a box, at the same cutoff. The PAW datasets are VASP's H_GW, I, O_GW_new and Si, whose projectors are applied in real space on slabs. Structures were converged on r²SCAN+rVV10's own forces, to 0.03 eV/Å unless a doubt says otherwise, by our optimiser, in which a learned potential only chooses the next point. Each energy is then a single point from a fresh start, with its total moment held at a whole number. Where a closed shell on a slab had orbitals that polarise easily, or a narrow gap, a start with opposed moments was tried too, and a triplet if that won, if the gap was narrow or, in r²SCAN+rVV10, if one atom had filled and empty levels close together. A molecule with a small gap was tried at other total moments. Other methods began from r²SCAN+rVV10's moments, and on a slab kept an open shell's total. The lowest state is given, and that search can miss a lower one. The values in HSE06-D3(BJ), rev-vdW-DF2 and RPBE are such single points on r²SCAN+rVV10's structures, and not those methods' own minima or saddles. RPBE has no dispersion term, so can put a state that dispersion binds, as it does a large adsorbed molecule, far too high. Short launches in RPBE start each run, seed its spins, and print the charges of r²SCAN+rVV10's orbitals, which they then hold still. Their energies and forces, of which VASP can warn, aren't used.", "search": "Paths were searched with the potential PET-MAD (PET-MAD-S 1.6, learned from r²SCAN without spin), with D3(BJ) added. From 8 choices of reacting atoms it relaxed 198 poses with the bonds half made, tried to climb from 32 of them to saddles, and drove the bonds from 20 other starts, and found 22 paths, repeats included. The choices were of these sorts: at the grafted Si, with the molecule's hydrogen going straight to the I; at the grafted Si, with the molecule's proton passed on by an OH bonded to one Si. A second learned potential made 170 further searches for saddles and relaxed 200 poses of the adsorbed gas. 9 of the lowest paths were then tried in DFT. The record gives one that runs downhill from the gas if there is one, and otherwise the lowest, preferring those without side reactions. Each saddle has a negative curvature in DFT, and was followed down on both sides. A lower path, or another reaction altogether, may exist. Any barrier between the gas and the path's start wasn't searched for in DFT.", "clusters": "A value “on a cluster” is the slab's in HSE06-D3(BJ), plus the named method's less HSE06-D3(BJ)'s on H7I3O3Si2, which is cut from each structure around the reacting atoms, with H on its 4 cut bonds. A gas is its own cluster. Those runs are PySCF's, all-electron and scalar-relativistic (X2C), with density fitting and no counterpoise correction. The functionals are in x2c-TZVPPall with added diffuse functions, and the VV10 and rVV10 terms are evaluated on densities that were converged without them. CCSD(T) is on restricted Hartree–Fock orbitals in x2c-TZVPPall, with a frozen core, and without the empty natural orbitals that MP2 and HSE06 hardly fill. MP2 adds those orbitals and the step to x2c-QZVPPall with diffuse functions, without extrapolating. Whatever the cluster leaves out, such as most of a molecule's binding by dispersion, stays the hybrid's. As a test of the cut, the change from r²SCAN+rVV10 to HSE06-D3(BJ) in the barrier differs by 0.03 eV between cluster and slab, or 4% of that value. In six other cases, ωB97M-V's values on a cluster lay a mean 0.07 eV (6%) from its values on the whole slab in our DFT code, mostly binding more, and 0.19 eV (25%) for one adsorption.", "zero_point_terms": "They are harmonic, from the vibrations of 11 atoms at and around the reacting bonds, with all the others held. Each is for r²SCAN+rVV10's own states, and needn't suit a method whose value is between others. DFT's are from central differences of 0.03 Å, which soften the turning of an X–H, so that a free H₂'s or HF's reads up to about 200i cm⁻¹. "}, "known_errors": ["This sort of step missed our check against measurements. Against 4 measured apparent activation energies, of silanes with silica's OH and of water with Al–CH₃, with zero-point terms added, r²SCAN+rVV10 was off by 0.27 eV on average (31% of their mean size), and too low in 2. On the same structures the error was 0.26 eV (30%) in HSE06-D3(BJ), 0.28 eV (33%) in rev-vdW-DF2, 0.48 eV (56%) in RPBE. Of 5 differences over 0.3 eV between those cases, r²SCAN+rVV10 had the right sign in 3, and was off by 0.45 eV (55%) on average. One reference was measured in supercritical CO₂, and one is our slope through two measured rates. No barrier of a metal precursor, or on a nitride, was checked. As a rough test of energies, one molecule's ligand exchanges in r²SCAN+rVV10 released this share of a whole cycle's measured heat, which includes the film's condensation: 72% for Al₂O₃. These checks, and any counts of repeated searches, are from calculations in our DFT code, another code. On our DFT code's structures for 81 cases, VASP's barriers and energies differed from that code's by a mean 0.016 eV in r²SCAN+rVV10 (1.4% of their mean size), by 0.009 eV or less in HSE06-D3(BJ) and RPBE (under 1%), and by 0.031 eV in rev-vdW-DF2 (3%). In the 38 quickest of 64 cases that were repeated whole, r²SCAN+rVV10's values differed by a median 0.013 eV (1%). But three of those searches ended with another path or site, and had values up to fourfold, or 1.5 eV, apart.", "In 97 random steps of this kind, searched with one potential, a second search with twice the tries found a path more than 0.1 eV lower, or one with no barrier, in 16, where barriers averaged 0.9 eV. Three slower ones hadn't ended, and neither search can find a mechanism that wasn't among its routes.", "In our DFT code, a finer k-mesh moved barriers and reaction energies by under 0.01 eV on average (under 1%), and by 0.17 eV at most.", "Energies are electronic ones, extrapolated to no smearing, with no zero-point, thermal or entropy terms and no spin–orbit coupling. They hold for this slab and coverage, and the slab's size wasn't varied for this case."], "reacting_bonds": {"site_and_mechanism": "at the grafted Si, with the molecule's proton passed on by an OH bonded to one Si", "bonds_to_form": ["Si112–O116", "H117–O106", "H109–I114"], "bonds_to_break": ["O116–H117", "O106–H109", "Si112–I114"]}, "outcome": "One saddle was found on the path.", "values": [{"quantity": "barrier", "definition": "The energy of the saddle less that of the adsorbed complex. The path itself starts 0.38 eV above the latter, and no barrier between those two was calculated.", "eV": {"r²SCAN+rVV10": 0.82, "CCSD(T) on a cluster": 1.05, "HSE06-D3(BJ)": 0.91, "rev-vdW-DF2": 0.86, "RPBE": 1.09, "ωB97M-V on a cluster": 0.93}, "agreement": "The slab's 3 methods with dispersion span 0.09 eV, or 11% of r²SCAN+rVV10's value.", "zero_point_term_to_add_eV": {"r²SCAN+rVV10": -0.07}}, {"quantity": "saddle's energy from the gas", "definition": "The energy of the saddle less that of the reactants apart. It's negative where the saddle lies below the gas's level.", "eV": {"r²SCAN+rVV10": 0.05, "CCSD(T) on a cluster": 0.34, "HSE06-D3(BJ)": 0.16, "rev-vdW-DF2": 0.15, "RPBE": 0.69, "ωB97M-V on a cluster": 0.21}, "agreement": "The slab's 3 methods with dispersion agree on the sign, and span 0.11 eV. RPBE, without dispersion, has the same sign as r²SCAN+rVV10.", "zero_point_term_to_add_eV": {"r²SCAN+rVV10": 0.04}}, {"quantity": "reverse barrier", "definition": "The energy of the saddle less that of the path's end.", "eV": {"r²SCAN+rVV10": 1.01, "CCSD(T) on a cluster": 1.25, "HSE06-D3(BJ)": 1.02, "rev-vdW-DF2": 0.95, "RPBE": 1.07, "ωB97M-V on a cluster": 1.14}, "agreement": "The slab's 3 methods with dispersion span 0.07 eV, or 7% of r²SCAN+rVV10's value.", "zero_point_term_to_add_eV": {"r²SCAN+rVV10": 0.04}}, {"quantity": "adsorption energy", "definition": "The energy of the adsorbed complex less that of the reactants apart. It's negative where the gas binds, before it reacts. Only places near the reacting sites were searched.", "eV": {"r²SCAN+rVV10": -0.76, "CCSD(T) on a cluster": -0.72, "HSE06-D3(BJ)": -0.75, "rev-vdW-DF2": -0.71, "RPBE": -0.39, "ωB97M-V on a cluster": -0.72}, "agreement": "The slab's 3 methods with dispersion agree on the sign, and span 0.05 eV, or 7% of r²SCAN+rVV10's value. RPBE, without dispersion, has the same sign as r²SCAN+rVV10.", "zero_point_term_to_add_eV": {"r²SCAN+rVV10": 0.11}}, {"quantity": "reaction energy", "definition": "The energy of the products apart less that of the reactants apart. It's negative where the step releases energy. The surface after was relaxed from this path's end, and may not be in its lowest form.", "eV": {"r²SCAN+rVV10": -0.43, "CCSD(T) on a cluster": -0.41, "HSE06-D3(BJ)": -0.26, "rev-vdW-DF2": -0.29, "RPBE": -0.38, "ωB97M-V on a cluster": -0.41}, "agreement": "The slab's 3 methods with dispersion agree on the sign, and span 0.17 eV, or 40% of r²SCAN+rVV10's value. RPBE, without dispersion, has the same sign as r²SCAN+rVV10.", "zero_point_term_to_add_eV": {"r²SCAN+rVV10": -0.04}}, {"quantity": "reaction energy to the lowest product found", "definition": "The same equation's energy, to the lowest product of a separate search over sites and conformers, which a learned potential proposed and DFT relaxed. No path to that product was calculated. This case's series take this value. Its route or site, before it relaxed: at the grafted Si, with the molecule's hydrogen going straight to the I. In it Si112 is bonded to O98, O116, I113 and I115; O116 is bonded to H118 and Si112.", "eV": {"r²SCAN+rVV10": -0.59, "HSE06-D3(BJ)": -0.38, "rev-vdW-DF2": -0.44, "RPBE": -0.51}, "agreement": "The slab's 3 methods with dispersion agree on the sign, and span 0.21 eV, or 36% of r²SCAN+rVV10's value. RPBE, without dispersion, has the same sign as r²SCAN+rVV10."}, {"quantity": "reaction energy before anything leaves", "definition": "The energy of the path's end less that of the reactants apart.", "eV": {"r²SCAN+rVV10": -0.96, "CCSD(T) on a cluster": -0.92, "HSE06-D3(BJ)": -0.85, "rev-vdW-DF2": -0.8, "RPBE": -0.37, "ωB97M-V on a cluster": -0.94}, "agreement": "The slab's 3 methods with dispersion agree on the sign, and span 0.16 eV, or 17% of r²SCAN+rVV10's value. RPBE, without dispersion, has the same sign as r²SCAN+rVV10.", "zero_point_term_to_add_eV": {"r²SCAN+rVV10": 0.0}}, {"quantity": "desorption energy of what leaves", "definition": "The energy of the products apart less that of the path's end. It includes the surface's relaxation afterwards, and no barrier to it was searched for.", "eV": {"r²SCAN+rVV10": 0.53, "CCSD(T) on a cluster": 0.5, "HSE06-D3(BJ)": 0.6, "rev-vdW-DF2": 0.51, "RPBE": -0.01, "ωB97M-V on a cluster": 0.52}, "agreement": "The slab's 3 methods with dispersion agree on the sign, and span 0.09 eV, or 17% of r²SCAN+rVV10's value.", "zero_point_term_to_add_eV": {"r²SCAN+rVV10": -0.05}}], "rate_constants": {"about": "log₁₀ of rates in s⁻¹ over one saddle at one site, by harmonic transition-state theory. Each takes its method's energies, and r²SCAN+rVV10's quantum vibrations of the atoms that the zero-point terms cover, with those under 50 cm⁻¹ raised to that. The spread is that of the methods with dispersion. It isn't the whole error, since tunnelling, other paths, anharmonic motion and the other atoms' entropy are left out. None is given where a barrier is too low for the theory, or from a molecule that the method binds by under 3kT. They haven't been checked against measurements, and aren't rates of growth or etching.", "tables": [{"of": "From the gas over the saddle. It's for a free site and an ideal gas at 1 Torr, and holds while adsorbed molecules mostly desorb again. None is given where they would mostly fill the site.", "rates": [{"celsius": 100, "log10_per_second": {"r²SCAN+rVV10": 0.3, "CCSD(T) on a cluster": -3.5, "HSE06-D3(BJ)": -1.2, "rev-vdW-DF2": -1.0, "RPBE": -8.4, "ωB97M-V on a cluster": -1.8}, "spread_in_decades": 3.8}, {"celsius": 200, "log10_per_second": {"r²SCAN+rVV10": 0.4, "CCSD(T) on a cluster": -2.6, "HSE06-D3(BJ)": -0.8, "rev-vdW-DF2": -0.7, "RPBE": -6.5, "ωB97M-V on a cluster": -1.3}, "spread_in_decades": 3.0}, {"celsius": 300, "log10_per_second": {"r²SCAN+rVV10": 0.4, "CCSD(T) on a cluster": -2.1, "HSE06-D3(BJ)": -0.5, "rev-vdW-DF2": -0.4, "RPBE": -5.2, "ωB97M-V on a cluster": -1.0}, "spread_in_decades": 2.5}, {"celsius": 400, "log10_per_second": {"r²SCAN+rVV10": 0.5, "CCSD(T) on a cluster": -1.6, "HSE06-D3(BJ)": -0.3, "rev-vdW-DF2": -0.3, "RPBE": -4.3, "ωB97M-V on a cluster": -0.7}, "spread_in_decades": 2.1}]}, {"of": "From the adsorbed complex over the saddle. The molecule can desorb instead, so this doesn't rank gases by how readily they react.", "rates": [{"celsius": 100, "log10_per_second": {"r²SCAN+rVV10": 1.7, "CCSD(T) on a cluster": -1.5, "HSE06-D3(BJ)": 0.4, "rev-vdW-DF2": 1.1, "RPBE": -2.0, "ωB97M-V on a cluster": 0.2}, "spread_in_decades": 3.2}, {"celsius": 200, "log10_per_second": {"r²SCAN+rVV10": 3.7, "CCSD(T) on a cluster": 1.2, "HSE06-D3(BJ)": 2.7, "rev-vdW-DF2": 3.3, "RPBE": 0.8, "ωB97M-V on a cluster": 2.5}, "spread_in_decades": 2.5}, {"celsius": 300, "log10_per_second": {"r²SCAN+rVV10": 5.0, "CCSD(T) on a cluster": 2.9, "HSE06-D3(BJ)": 4.2, "rev-vdW-DF2": 4.6, "RPBE": 2.6, "ωB97M-V on a cluster": 4.0}, "spread_in_decades": 2.1}, {"celsius": 400, "log10_per_second": {"r²SCAN+rVV10": 5.9, "CCSD(T) on a cluster": 4.2, "HSE06-D3(BJ)": 5.2, "rev-vdW-DF2": 5.6, "RPBE": 3.9, "ωB97M-V on a cluster": 5.1}, "spread_in_decades": 1.7}]}, {"of": "Backwards from the path's end over the saddle. The molecule can desorb instead, so this doesn't rank gases by how readily they react.", "rates": [{"celsius": 100, "log10_per_second": {"r²SCAN+rVV10": -2.3, "CCSD(T) on a cluster": -5.6, "HSE06-D3(BJ)": -2.4, "rev-vdW-DF2": -1.5, "RPBE": null, "ωB97M-V on a cluster": -4.2}, "spread_in_decades": 4.1}, {"celsius": 200, "log10_per_second": {"r²SCAN+rVV10": 0.6, "CCSD(T) on a cluster": -2.0, "HSE06-D3(BJ)": 0.5, "rev-vdW-DF2": 1.3, "RPBE": null, "ωB97M-V on a cluster": -0.8}, "spread_in_decades": 3.3}, {"celsius": 300, "log10_per_second": {"r²SCAN+rVV10": 2.5, "CCSD(T) on a cluster": 0.4, "HSE06-D3(BJ)": 2.5, "rev-vdW-DF2": 3.0, "RPBE": null, "ωB97M-V on a cluster": 1.3}, "spread_in_decades": 2.6}, {"celsius": 400, "log10_per_second": {"r²SCAN+rVV10": 3.8, "CCSD(T) on a cluster": 2.0, "HSE06-D3(BJ)": 3.8, "rev-vdW-DF2": 4.3, "RPBE": null, "ωB97M-V on a cluster": 2.8}, "spread_in_decades": 2.3}]}]}, "notes": ["HSE06-D3(BJ)'s exact exchange is on VASP's coarser grid (PRECFOCK = Fast). "], "states": {"about": "All of these are r²SCAN+rVV10's, unless a key names another method. An atom's number is its place in the cell, and a bonded neighbour is any atom within about 1.3 times the sum of the covalent radii, which at a saddle can be a mere contact. Energies count from the surface before the step, with any arriving gas far away. An imaginary wavenumber is from DFT's curvature along a direction that the optimiser's model gave, so its size is roughly a lower limit. Stiff vibrations are the harmonic ones above 1300 cm⁻¹, of the atoms around the reacting bonds alone. A slab's gap and edges are those of the whole thin slab at its k-points, surface states and underside included, so they aren't the material's own. Where a molecule has no bound empty level, its LUMO is a state of its box. The dipole is the whole cell's, and is positive where its positive end is on top. Bader's charges are from VASP's smooth valence density, in basins that critic2 found, and in tests lay up to 0.23 e from those of our DFT code (about 6% of Si's, and 10% of H's). ", "in_order": [{"state": "the surface before the step", "is": "a minimum", "lengths_Å": {"H109–I114": 2.67, "O106–H109": 0.97, "Si112–I114": 2.44}, "stiff_vibrations_per_cm": [3674], "bonded_neighbours_Å": {"O106": "H109 0.97, Si82 1.62", "H109": "O106 0.97", "Si112": "O98 1.61, I115 2.43, I113 2.43, I114 2.44", "I114": "Si112 2.44"}, "bader_charges_e": {"O106": -1.49, "H109": 0.67, "Si112": 2.35, "I114": -0.49}, "gap_eV": {"r²SCAN+rVV10": 4.09, "HSE06-D3(BJ)": 4.74}, "band_edges_from_the_vacuum_eV": {"r²SCAN+rVV10": {"highest_filled": -6.91, "lowest_empty": -2.83}, "HSE06-D3(BJ)": {"highest_filled": -7.37, "lowest_empty": -2.63}}, "dipole_e_Å": -0.05}, {"state": "the arriving gas", "is": "a molecule of H₂O", "lengths_Å": {"O116–H117": 0.96}, "stiff_vibrations_per_cm": [1629, 3778, 3882], "bonded_neighbours_Å": {"O116": "H117 0.96, H118 0.96", "H117": "O116 0.96"}, "bader_charges_e": {"O116": -1.25, "H117": 0.62}, "homo_lumo_gap_eV": {"r²SCAN+rVV10": 7.19, "HSE06-D3(BJ)": 7.95}}, {"state": "the adsorbed complex", "is": "a minimum off the path, the lowest that was found with the gas whole, which may lie at another site", "energy_eV": -0.76, "lengths_Å": {"O116–H117": 0.96, "H118–O106": 1.73, "O116–H104": 1.76}, "stiff_vibrations_per_cm": [1660, 3364, 3637, 3826], "bonded_neighbours_Å": {"H104": "O100 0.98", "O106": "H109 0.97, Si82 1.63", "O116": "H117 0.96, H118 0.99", "H117": "O116 0.96", "H118": "O116 0.99"}, "bader_charges_e": {"H104": 0.73, "O106": -1.48, "O116": -1.31, "H117": 0.65, "H118": 0.68, "sum over the atoms from the gas": 0.02}, "gap_eV": {"r²SCAN+rVV10": 4.07, "HSE06-D3(BJ)": 4.72}, "dipole_e_Å": 0.24}, {"state": "the path's start", "is": "a minimum", "energy_eV": -0.38, "lengths_Å": {"Si112–O116": 1.93, "H117–O106": 1.59, "H109–I114": 2.99, "O116–H117": 1.01, "O106–H109": 0.97, "Si112–I114": 2.54}}, {"state": "the saddle", "is": "a saddle", "energy_eV": 0.05, "lengths_Å": {"Si112–O116": 1.75, "H117–O106": 1.32, "H109–I114": 2.27, "O116–H117": 1.11, "O106–H109": 1.01, "Si112–I114": 3.26}, "angles_deg": {"H117–O116–Si112": 123, "I114–Si112–O116": 74, "O116–H117–O106": 175, "H109–O106–H117": 95, "O106–H109–I114": 146, "Si112–I114–H109": 80}, "stiff_vibrations_per_cm": [1485, 1704, 2921, 3482], "bonded_neighbours_Å": {"O106": "H109 1.01, Si82 1.65", "H109": "O106 1.01", "Si112": "O98 1.61, O116 1.75, I115 2.46, I113 2.48", "I114": "none", "O116": "H118 0.98, H117 1.11, Si112 1.75", "H117": "O116 1.11"}, "bader_charges_e": {"O106": -1.46, "H109": 0.63, "Si112": 2.49, "I114": -0.59, "O116": -1.47, "H117": 0.7}, "gap_eV": {"r²SCAN+rVV10": 2.89, "HSE06-D3(BJ)": 3.5}, "dipole_e_Å": -0.35}, {"state": "the path's end", "is": "a minimum", "energy_eV": -0.96, "lengths_Å": {"Si112–O116": 1.63, "H117–O106": 0.98, "H109–I114": 1.65, "O116–H117": 1.7, "O106–H109": 1.84, "Si112–I114": 5.47}, "stiff_vibrations_per_cm": [1927, 3366, 3478], "bonded_neighbours_Å": {"O106": "H117 0.98, Si82 1.62", "H109": "I114 1.65", "Si112": "O98 1.61, O116 1.63, I113 2.42, I115 2.44", "I114": "H109 1.65", "O116": "H118 0.98, Si112 1.63", "H117": "O106 0.98"}, "bader_charges_e": {"O106": -1.51, "H109": 0.11, "Si112": 2.72, "I114": -0.11, "O116": -1.49, "H117": 0.72}, "gap_eV": {"r²SCAN+rVV10": 4.84, "HSE06-D3(BJ)": 5.47}, "dipole_e_Å": -0.1}, {"state": "the surface after the step", "is": "a minimum", "lengths_Å": {"Si112–O116": 1.62, "H117–O106": 0.97, "O116–H117": 1.77}, "stiff_vibrations_per_cm": [3493, 3557], "bonded_neighbours_Å": {"O106": "H117 0.97, Si82 1.60", "Si112": "O98 1.61, O116 1.62, I113 2.42, I115 2.44", "O116": "H118 0.98, Si112 1.62", "H117": "O106 0.97"}, "bader_charges_e": {"O106": -1.55, "Si112": 2.73, "O116": -1.5, "H117": 0.74}, "gap_eV": {"r²SCAN+rVV10": 4.95, "HSE06-D3(BJ)": 5.58}, "band_edges_from_the_vacuum_eV": {"r²SCAN+rVV10": {"highest_filled": -6.95, "lowest_empty": -2.0}, "HSE06-D3(BJ)": {"highest_filled": -7.41, "lowest_empty": -1.83}}, "dipole_e_Å": -0.01}, {"state": "the leaving gas", "is": "a molecule of HI", "lengths_Å": {"H109–I114": 1.61}, "stiff_vibrations_per_cm": [2343], "bonded_neighbours_Å": {"H109": "I114 1.61", "I114": "H109 1.61"}, "bader_charges_e": {"H109": -0.04, "I114": 0.04}, "homo_lumo_gap_eV": {"r²SCAN+rVV10": 5.61, "HSE06-D3(BJ)": 6.2}}]}, "structures": {"about": "Positions in Å of the reacting groups and the atoms that hold them, with the vacuum along +z. The slab is periodic in its plane, so two bonded atoms may be printed a cell apart. The minima and saddles are r²SCAN+rVV10's.", "the path's start": "Si82 3.48 2.78 12.77; O98 3.30 -1.45 13.78; O106 3.31 2.17 14.29; H109 4.10 2.16 14.84; Si112 2.98 -1.50 15.37; I113 0.84 -2.48 16.15; I114 4.60 -0.10 16.74; I115 4.36 -3.71 15.82; O116 1.99 0.15 15.24; H117 2.47 0.93 14.82; H118 1.09 0.14 14.87", "the saddle": "Si82 3.45 2.78 12.77; O98 3.33 -1.46 13.85; O106 3.28 2.21 14.31; H109 4.13 2.07 14.84; Si112 2.84 -1.29 15.37; I113 0.61 -2.32 15.75; I114 5.28 0.70 16.23; I115 4.16 -2.80 16.80; O116 2.17 0.33 15.36; H117 2.65 1.18 14.83; H118 1.21 0.36 15.15", "the path's end": "Si82 3.50 2.76 12.84; O98 3.29 -1.52 13.84; O106 3.51 2.26 14.38; H109 5.19 2.36 15.11; Si112 2.59 -1.19 15.26; I113 0.98 -2.89 15.85; I114 6.74 2.35 15.68; I115 4.38 -1.01 16.91; O116 1.90 0.29 15.24; H117 2.90 1.57 14.71; H118 1.04 0.49 14.83"}, "run_times": ["search for the lowest product with the learned potential PET-MAD and D3(BJ), 2 runs (117 to 118 atoms): 432 to 469 s each on 16 vCPUs (AMD EPYC, Intel Xeon).", "first guesses at the step's saddles with the learned potential PET-MAD and D3(BJ), 2 runs (117 to 118 atoms): 433 to 528 s each on 16 vCPUs (AMD EPYC).", "relaxations with a learned potential, and not DFT, 3 runs (115 to 118 atoms): 14 to 25 s each on one shared H100.", "checks of the proposed structures with the learned potential PET-MAD and D3(BJ), 3 runs (117 to 118 atoms): 34 to 269 s each on 8 vCPUs (AMD EPYC, Intel Xeon).", "search for the step's paths with the learned potential PET-MAD and D3(BJ) (118 atoms): 8,012 s on 16 vCPUs (AMD EPYC).", "searches for saddles and their ends with a learned potential, and not DFT, 3 runs (118 atoms): 34 to 154 s each on one shared H100.", "single points of a molecule or a capped cluster in HSE06-D3(BJ), ωB97M-V, r²SCAN+rVV10, in a triple-zeta basis, in PySCF, 7 runs (2 to 15 atoms): 15 to 205 s each on 8 vCPUs (AMD EPYC).", "CCSD(T) of a molecule or a capped cluster in a triple-zeta basis, with MP2 in a quadruple-zeta one, in PySCF, 5 runs (12 to 15 atoms): 695 to 2,674 s each on 16 vCPUs (AMD EPYC, Intel Xeon).", "CCSD(T) of a molecule or a capped cluster in a triple-zeta basis, with MP2 in a quadruple-zeta one, in PySCF, 2 runs (2 to 3 atoms): 9 s each on 8 vCPUs (AMD EPYC)."]}